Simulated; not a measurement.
{"formula": "KSrTbWO6", "space_group": "F-43m", "property": "band gap", "method": {"name": "HSE06, without phonons or spin–orbit coupling, but for the values that name the coupling", "program": "our DFT code", "known_error": "In our tests on 25 oxides of early transition metals to which it gave 2 to 4 eV, HSE06 missed the measured gap, mostly an edge of absorption, by 0.4 eV on average, and was usually too wide."}, "notes": ["HSE06's band edges were sought on its k-mesh, at points where the ground state's bands lie at or near their edges, and where its own levels pointed to a narrower gap. So a place that symmetry doesn't fix is usually taken from those bands, and is only rough.", "Real 4f levels can lie within the gap, and absorb light below it.", "Coordinates of k are in the reciprocal axes of the conventional cell.", "The remaining notes are on the crystal's structure and ground state.", "Tb is calculated as trivalent, with its 4f electrons held in the core, so their moment and levels are left out. Its PAW file is pslibrary's, regenerated with an added f projector that was set by agreement with VASP.", "The ground state's values with spin–orbit coupling are our DFT code's without it, plus the changes that VASP finds in r²SCAN, since our DFT code can't add it with our PAW files that hold 4f electrons in the core."], "values": {"band_gap_eV": 3.95, "gap_type": "indirect", "valence_top_at": "Γ", "conduction_bottom_at": "X", "least_direct_gap_eV": 3.99, "least_direct_gap_at": "near k = (0.5, 0, 0)", "band_gap_with_spin_orbit_eV": 3.85, "least_direct_gap_with_spin_orbit_eV": 3.85}, "structure": {"cell": {"a": 8.304}, "sites": [["K", "4a", 0, 0, 0], ["Sr", "4b", 0.5, 0.5, 0.5], ["Tb", "4c", 0.25, 0.25, 0.25], ["W", "4d", 0.75, 0.75, 0.75], ["O", "24g", 0.519, 0.25, 0.25]], "relaxed_in": "r²SCAN", "starting_structure": "a calculated one from the Materials Project"}, "ground_state": {"method": "r²SCAN", "program": "our DFT code", "energy_above_hull_meV_per_atom": 36, "band_gap_eV": 2.97, "band_gap_with_spin_orbit_eV": 2.87, "magnetic_order_without_4f_moments": "none"}, "notes_on_the_results": {"notes": ["The gap with spin–orbit coupling is HSE06's, less the 0.10 eV that the coupling takes from the gap in VASP's r²SCAN on this structure. That is only an estimate. The least direct gap with it is estimated in the same way. The coupling can't be added in our DFT code, since our PAW files with 4f electrons in the core are only scalar-relativistic.", "The remaining notes are on the crystal's structure and ground state.", "Tb's filled 4f level can really lie above the anions' bands, and narrow the gap greatly. Tb₂O₃'s measured optical gap is 3.8 eV (quoted by Gillen et al., arXiv:1208.0503), while in our test HSE06 gave 5.1 with Tb's 4f shell frozen."]}, "run_times": {"this_property": ["Our DFT code, HSE06 single point with band energies (10 atoms, 4×4×4 k-mesh, bands at 1 k-point): 17 s on 16 vCPUs (Intel Xeon)."]}}